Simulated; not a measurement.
{"series": "Responses to fields and strains: Fluorite oxides with 1 Ba on cation sites and 1 anion vacancy, in a cell of 32 formula units, as a (001) film at -2% strain", "what_changes": "the host", "about": "These values are gathered from the members' own records, and the series may have further members that aren't given here. A pair of members is compared in the methods that have both. The methods disagree on it if two put it in opposite orders, each by more than any stated margin, and it's otherwise too close to tell if one is within that margin. Signs are counted likewise. A percentage is null where the mean size is within the margin. Agreement between methods doesn't show that they're right.", "quantities": [{"quantity": "the polar phase's static permittivity normal to the film", "methods_and_checks": ["DFT, for one domain at 0 K, from structures that the learned potential PET-MAD proposed. Each functional has its own relaxations. Against measurements, the static permittivity of stress-free cells in r²SCAN+rVV10 had errors of −31 to +145% (8 values) in HfO2 and its alloys and −11 to +27% (6 values) in ZrO2 and its alloys."], "members": [{"member": "Hf0.5Zr0.5O2", "r²SCAN+rVV10": 24.3, "r²SCAN": 24.7, "PBEsol": 25.1, "LDA": 24.1}, {"member": "HfO2", "r²SCAN+rVV10": 21.5, "r²SCAN": 21.9, "PBEsol": 22.4, "LDA": 21.4}, {"member": "ZrO2", "r²SCAN+rVV10": 27.0, "r²SCAN": 27.5, "PBEsol": 27.8, "LDA": 26.6}], "agreement": {"margin": 0.3, "all methods": {"on_each_member's_sign": {"agree": 3, "disagree": 0}, "on_each_pair's_order": {"agree": 3, "disagree": 0}}, "r²SCAN against r²SCAN+rVV10": {"on_each_member's_sign": {"agree": 3, "disagree": 0}, "on_each_pair's_order": {"agree": 3, "disagree": 0}, "mean_difference": 0.433, "mean_absolute_difference_as_percent_of_the_mean_size": 1.8, "mean_absolute_difference_in_changes_between_members_as_percent_of_their_mean_size": 1.8}, "PBEsol against r²SCAN+rVV10": {"on_each_member's_sign": {"agree": 3, "disagree": 0}, "on_each_pair's_order": {"agree": 3, "disagree": 0}, "mean_difference": 0.833, "mean_absolute_difference_as_percent_of_the_mean_size": 3.4, "mean_absolute_difference_in_changes_between_members_as_percent_of_their_mean_size": 1.8}, "LDA against r²SCAN+rVV10": {"on_each_member's_sign": {"agree": 3, "disagree": 0}, "on_each_pair's_order": {"agree": 3, "disagree": 0}, "mean_difference": -0.233, "mean_absolute_difference_as_percent_of_the_mean_size": 1.0, "mean_absolute_difference_in_changes_between_members_as_percent_of_their_mean_size": 5.5}}}, {"quantity": "the polar phase's e33, in C/m²", "methods_and_checks": ["DFT, for one domain at 0 K, from structures that the learned potential PET-MAD proposed. Each functional has its own relaxations. Signs are for an axis along the polarisation, as counted from the fluorite structure. This quantity wasn't checked against measurements in HfO2 or ZrO2."], "members": [{"member": "Hf0.5Zr0.5O2", "r²SCAN+rVV10": -0.98, "r²SCAN": -0.75, "PBEsol": -0.91, "LDA": -1.21}, {"member": "HfO2", "r²SCAN+rVV10": -0.89, "r²SCAN": -0.7, "PBEsol": -0.83, "LDA": -1.06}, {"member": "ZrO2", "r²SCAN+rVV10": -1.04, "r²SCAN": -0.79, "PBEsol": -0.98, "LDA": -1.35}], "agreement": {"margin": 0.015, "all methods": {"on_each_member's_sign": {"agree": 3, "disagree": 0}, "on_each_pair's_order": {"agree": 3, "disagree": 0}}, "r²SCAN against r²SCAN+rVV10": {"on_each_member's_sign": {"agree": 3, "disagree": 0}, "on_each_pair's_order": {"agree": 3, "disagree": 0}, "mean_difference": 0.223, "mean_absolute_difference_as_percent_of_the_mean_size": 23.0, "mean_absolute_difference_in_changes_between_members_as_percent_of_their_mean_size": 40.0}, "PBEsol against r²SCAN+rVV10": {"on_each_member's_sign": {"agree": 3, "disagree": 0}, "on_each_pair's_order": {"agree": 3, "disagree": 0}, "mean_difference": 0.0633, "mean_absolute_difference_as_percent_of_the_mean_size": 6.5, "mean_absolute_difference_in_changes_between_members_as_percent_of_their_mean_size": 6.7}, "LDA against r²SCAN+rVV10": {"on_each_member's_sign": {"agree": 3, "disagree": 0}, "on_each_pair's_order": {"agree": 3, "disagree": 0}, "mean_difference": -0.237, "mean_absolute_difference_as_percent_of_the_mean_size": 24.4, "mean_absolute_difference_in_changes_between_members_as_percent_of_their_mean_size": 93.3}}}, {"quantity": "the polar phase's d33 with its plane clamped, in pm/V", "methods_and_checks": ["DFT, for one domain at 0 K, from structures that the learned potential PET-MAD proposed. Each functional has its own relaxations. Signs are for an axis along the polarisation, as counted from the fluorite structure. This quantity wasn't checked against measurements in HfO2 or ZrO2."], "members": [{"member": "Hf0.5Zr0.5O2", "r²SCAN+rVV10": -2.55, "r²SCAN": -1.94, "PBEsol": -2.43, "LDA": -3.14}, {"member": "HfO2", "r²SCAN+rVV10": -2.19, "r²SCAN": -1.72, "PBEsol": -2.14, "LDA": -2.62}, {"member": "ZrO2", "r²SCAN+rVV10": -2.8, "r²SCAN": -2.09, "PBEsol": -2.69, "LDA": -3.62}], "agreement": {"margin": 0.05, "all methods": {"on_each_member's_sign": {"agree": 3, "disagree": 0}, "on_each_pair's_order": {"agree": 3, "disagree": 0}}, "r²SCAN against r²SCAN+rVV10": {"on_each_member's_sign": {"agree": 3, "disagree": 0}, "on_each_pair's_order": {"agree": 3, "disagree": 0}, "mean_difference": 0.597, "mean_absolute_difference_as_percent_of_the_mean_size": 23.7, "mean_absolute_difference_in_changes_between_members_as_percent_of_their_mean_size": 39.3}, "PBEsol against r²SCAN+rVV10": {"on_each_member's_sign": {"agree": 3, "disagree": 0}, "on_each_pair's_order": {"agree": 3, "disagree": 0}, "mean_difference": 0.0933, "mean_absolute_difference_as_percent_of_the_mean_size": 3.7, "mean_absolute_difference_in_changes_between_members_as_percent_of_their_mean_size": 11.5}, "LDA against r²SCAN+rVV10": {"on_each_member's_sign": {"agree": 3, "disagree": 0}, "on_each_pair's_order": {"agree": 3, "disagree": 0}, "mean_difference": -0.613, "mean_absolute_difference_as_percent_of_the_mean_size": 24.4, "mean_absolute_difference_in_changes_between_members_as_percent_of_their_mean_size": 63.9}}}, {"quantity": "the tetragonal phase's static permittivity normal to the film, with its fourfold axis along the film's normal", "methods_and_checks": ["DFT, for one domain at 0 K, from structures that the learned potential PET-MAD proposed. Each functional has its own relaxations. Against measurements, the static permittivity of stress-free cells in r²SCAN+rVV10 had errors of −31 to +145% (8 values) in HfO2 and its alloys and −11 to +27% (6 values) in ZrO2 and its alloys."], "members": [{"member": "Hf0.5Zr0.5O2", "note": "In every method the tetragonal cell has distorted with the cell's own period, and only 52 to 66% of the Hf and Zr that could have eight bonds keep them. That can halve its permittivity.", "r²SCAN+rVV10": 25.8, "r²SCAN": 24.3, "PBEsol": 26.8, "LDA": 27.2}, {"member": "ZrO2", "note": "In r²SCAN the tetragonal cell has distorted with the cell's own period, and only 74% of the Hf and Zr that could have eight bonds keep them. That can halve its permittivity. The other methods are in a less distorted form.", "r²SCAN+rVV10": 20.9, "r²SCAN": 21.0, "PBEsol": 22.8, "LDA": 22.7}], "agreement": {"margin": 0.2, "all methods": {"on_each_member's_sign": {"agree": 2, "disagree": 0}, "on_each_pair's_order": {"agree": 1, "disagree": 0}}, "r²SCAN against r²SCAN+rVV10": {"on_each_member's_sign": {"agree": 2, "disagree": 0}, "on_each_pair's_order": {"agree": 1, "disagree": 0}, "mean_difference": -0.7, "mean_absolute_difference_as_percent_of_the_mean_size": 3.4, "mean_absolute_difference_in_changes_between_members_as_percent_of_their_mean_size": 32.7}, "PBEsol against r²SCAN+rVV10": {"on_each_member's_sign": {"agree": 2, "disagree": 0}, "on_each_pair's_order": {"agree": 1, "disagree": 0}, "mean_difference": 1.45, "mean_absolute_difference_as_percent_of_the_mean_size": 6.2, "mean_absolute_difference_in_changes_between_members_as_percent_of_their_mean_size": 18.4}, "LDA against r²SCAN+rVV10": {"on_each_member's_sign": {"agree": 2, "disagree": 0}, "on_each_pair's_order": {"agree": 1, "disagree": 0}, "mean_difference": 1.6, "mean_absolute_difference_as_percent_of_the_mean_size": 6.9, "mean_absolute_difference_in_changes_between_members_as_percent_of_their_mean_size": 8.2}}}, {"quantity": "the monoclinic phase's static permittivity normal to the film, with its long axis (when stress-free) along the film's normal and its twofold axis in the film's plane", "methods_and_checks": ["DFT, for one domain at 0 K, from structures that the learned potential PET-MAD proposed. Each functional has its own relaxations. Against measurements, the static permittivity of stress-free cells in r²SCAN+rVV10 had errors of −31 to +145% (8 values) in HfO2 and its alloys and −11 to +27% (6 values) in ZrO2 and its alloys."], "members": [{"member": "Hf0.5Zr0.5O2", "r²SCAN+rVV10": 15.8, "r²SCAN": 16.1, "PBEsol": 16.3, "LDA": 15.5}, {"member": "HfO2", "r²SCAN+rVV10": 14.9, "r²SCAN": 15.2, "PBEsol": 15.5, "LDA": 14.8}, {"member": "ZrO2", "r²SCAN+rVV10": 16.7, "r²SCAN": 16.9, "PBEsol": 17.2, "LDA": 16.3}], "agreement": {"margin": 0.2, "all methods": {"on_each_member's_sign": {"agree": 3, "disagree": 0}, "on_each_pair's_order": {"agree": 3, "disagree": 0}}, "r²SCAN against r²SCAN+rVV10": {"on_each_member's_sign": {"agree": 3, "disagree": 0}, "on_each_pair's_order": {"agree": 3, "disagree": 0}, "mean_difference": 0.267, "mean_absolute_difference_as_percent_of_the_mean_size": 1.7, "mean_absolute_difference_in_changes_between_members_as_percent_of_their_mean_size": 5.6}, "PBEsol against r²SCAN+rVV10": {"on_each_member's_sign": {"agree": 3, "disagree": 0}, "on_each_pair's_order": {"agree": 3, "disagree": 0}, "mean_difference": 0.533, "mean_absolute_difference_as_percent_of_the_mean_size": 3.4, "mean_absolute_difference_in_changes_between_members_as_percent_of_their_mean_size": 5.6}, "LDA against r²SCAN+rVV10": {"on_each_member's_sign": {"agree": 3, "disagree": 0}, "on_each_pair's_order": {"agree": 3, "disagree": 0}, "mean_difference": -0.267, "mean_absolute_difference_as_percent_of_the_mean_size": 1.7, "mean_absolute_difference_in_changes_between_members_as_percent_of_their_mean_size": 16.7}}}]}